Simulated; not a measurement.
{"formula": "Ti4Co5Zn", "space_group": "P4/mmm", "property": "magnetic moments under pressure", "method": {"name": "r²SCAN, from cells of slightly less and more volume with the shape and atoms relaxed, at 0 K", "program": "dft", "known_error": "In our tests of r²SCAN on three strongly magnetic metals, the net moment's fall with pressure was within 12% of the measured one in two of them, but three times too small in YFe₂, and in 29 crystals whose d ln m/d ln V was 1 or more, another meta-GGA found no magnetic order in half, and typically differed by a factor of two in the rest."}, "notes": ["The remaining notes are on the crystal's structure and ground state.", "r²SCAN puts the magnetic metals Cr, Fe and Co too low in energy beside many of their compounds, so one that has been made can seem unstable, most of all where that element is among its competing phases.", "r²SCAN can give a metal moments that are too large, or that the real one lacks, and can choose the wrong order."], "structure": {"cell": {"a": 2.984, "c": 14.561}, "sites": [["Ti", "2g", 0, 0, 0.103], ["Ti", "2g", 0, 0, 0.3091], ["Co", "1c", 0.5, 0.5, 0], ["Co", "2h", 0.5, 0.5, 0.2052], ["Co", "2h", 0.5, 0.5, 0.4026], ["Zn", "1b", 0, 0, 0.5]], "relaxed_in": "r²SCAN", "starting_structure": "a calculated one from the Alexandria database"}, "values": {"log_moment_slope_with_log_volume": 2.11, "hydrostatic_bulk_modulus_GPa": 157}, "ground_state": {"method": "r²SCAN", "program": "dft", "energy_above_hull_meV_per_atom": 20, "magnetic_order": "antiferromagnetic"}, "notes_on_the_results": {"notes": ["With 2% less and more volume (steps of 0.02 in ln V), and the shape and atoms relaxed, in the same magnetic order, the pressure changes by +3.28 and −3.01 GPa, which is a bulk modulus of 157 GPa. Each 1% of volume changes a by 0.33% and c by 0.34%.", "The integral of the spin density's size, which is 0.89 μB per atom, changes by −4.28% when squeezed and by +4.17% when stretched, so d ln m/d ln V is 2.11."]}, "run_times": {"this_property": ["r²SCAN relaxation in a fixed cell, 5 runs (20 atoms, 338 k-points, spin-polarised): from 21 s (2 steps) to 61 s (4 steps) on 16 vCPUs, summing to 3.4 min."]}}